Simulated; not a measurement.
{"formula": "NpRh3Zn2", "space_group": "P-3m1", "property": "relaxed structure and formation energy", "method": {"name": "r²SCAN", "program": "dft", "known_error": "On compounds of Pa to Cm in our tests, with or without rVV10, it missed over 50 measured formation enthalpies by 0.07 to 0.08 eV per atom and 147 volumes by 2.2% on average."}, "notes": ["A learned potential took the relaxation's first steps, and DFT finished it. No distortion of lower symmetry was looked for, except any that an order of spins or orbitals brings, so the crystal may be unstable against one.", "The values with spin–orbit coupling rest on a further run, with no atom moved and the spins started along c. All the others leave it out. With Pa to Cm we haven't tested the coupling's effect on the formation energy against measurement, and it can differ much between functionals and between programs.", "The hull is built from a list of measured and predicted phases of these elements, in the same method. Most of those were relaxed by a learned potential and then loosely by DFT, which in a few left the potential's cell as it was.", "In our tests the cohesive energies of 22 transition metals missed by 0.4 eV per atom on average, and a compound carries its elements' errors in proportion.", "In our tests the cohesive energies of Th to Cm missed by up to 1 eV per atom.", "The states at the Fermi level are averaged over about 0.1 eV.", "A label such as Rh1 counts that element's sites, in the structure's order.", "Our list of phases has no other structure of this formula, so none was compared.", "A partly filled 5f shell has several states in r²SCAN, and a calculation can end in one that is up to 0.1 eV per atom above the lowest, with another gap and another ranking of the magnetic orders. In our tests, r²SCAN's volumes for metals with moments on uranium, plutonium or americium ran from 6% too small to 15% too large.", "The moments on neptunium are the spins alone, without the orbital moment, which opposes the spin and is usually as large or larger. The real moments on neptunium, and their order, may be quite different, and in many such metals they vanish.", "Neptunium has no stable isotope, so this crystal is radioactive.", "DFT can miss strong correlation in the 5f bands of neptunium, so the real states at the Fermi level may be quite different.", "r²SCAN can give a metal moments that are too large, or that the real one lacks, and can choose the wrong order."], "caution": "Some of these results are doubtful; see the notes after them.", "structure": {"cell": {"a": 4.437, "c": 5.437}, "sites": [["Np", "1a", 0, 0, 0], ["Rh", "1b", 0, 0, 0.5], ["Rh", "2d", "1/3", "2/3", 0.1925], ["Zn", "2d", "1/3", "2/3", 0.6616]], "relaxed_in": "r²SCAN", "before_relaxation": {"source": "a calculated one from the Alexandria database", "space_group": "P-3m1", "cell": {"a": 4.489, "c": 5.425}, "sites": [["Np", "1a", 0, 0, 0], ["Rh", "1b", 0, 0, 0.5], ["Rh", "2d", "1/3", "2/3", 0.1889], ["Zn", "2d", "1/3", "2/3", 0.665]]}}, "values": {"formation_energy_eV_per_atom": -0.581, "energy_above_hull_meV_per_atom": 0, "cohesive_energy_eV_per_atom": 4.52, "band_gap_eV": 0.0, "states_at_fermi_level_per_eV_per_atom": 0.48, "unenhanced_sommerfeld_coefficient_mJ_per_K2_per_mol_of_atoms": 1.13, "density_g_per_cm3": 12.12, "volume_Å3_per_atom": 15.45, "magnetic_order": "ferromagnetic", "kind_of_order_is_decided_in_this_method": true, "net_moment_μB_per_formula_unit": 3.19, "formation_energy_with_spin_orbit_eV_per_atom": -0.589, "band_gap_with_spin_orbit_eV": 0.0, "states_at_fermi_level_with_spin_orbit_per_eV_per_atom": 0.73, "dimensions_of_bonding": 3, "is_polar": false, "nearest_neighbours_Å": {"Rh–Zn": 2.55, "Np–Rh": 2.72}, "neighbours": {"Np": "8 Rh (2 at 2.72 and 6 at 2.77 Å) and 6 Zn at 3.15 Å", "Rh1": "6 Zn at 2.71 Å, 2 Np at 2.72 Å and 6 Rh at 3.06 Å", "Rh2": "5 Zn (1 at 2.55, 3 at 2.68 and 1 at 2.89 Å), 3 Np at 2.77 Å and 3 Rh at 3.06 Å", "Zn": "8 Rh at 2.55 to 2.89 Å, 3 Zn at 3.11 Å and 3 Np at 3.15 Å"}, "lowest_mixture_of_other_formulas": [{"formula": "NpRh4Zn3", "space_group": "P4/mmm", "share_of_atoms": 0.667, "formation_energy_eV_per_atom": -0.556, "structure_is_from": "Alexandria"}, {"formula": "NpRh2Zn", "space_group": "Fm-3m", "share_of_atoms": 0.333, "formation_energy_eV_per_atom": -0.606, "structure_is_by_analogy": true}], "energy_above_that_mixture_meV_per_atom": -9}, "notes_on_the_results": {"notes": ["The formation energy is relative to α-Np, fcc Rh and hcp Zn.", "The relaxed crystal is itself among the listed phases, one from Alexandria.", "Spin–orbit coupling's change in the states at the Fermi level is so large that it may come from a sharp peak in the density of states, and is then unreliable."]}, "run_times": {"relaxation_and_ground_state": ["The learned potential PET-OMat, first guess at the structure, which DFT may not use (6 atoms): 10 s on 4 vCPUs (AMD EPYC).", "r²SCAN single point, 7 runs (spin-polarised): from 17 s (6 atoms, 5×5×5 k-mesh) to 4.6 min (12 atoms, 605 k-points) on 4 vCPUs, summing to 8.9 min.", "r²SCAN single point, 3 runs (spin-polarised, light settings): from 35 s (24 atoms, 128 k-points) to 41 s (12 atoms, 224 k-points) on 16 vCPUs (Intel Xeon), summing to 1.9 min.", "r²SCAN relaxation, 2 runs (spin-polarised): 2.5 min (6 atoms, 525 k-points, 6 steps) and 2.9 min (12 atoms, 243 k-points, 5 steps) on 4 vCPUs (Intel Xeon 6975P-C).", "r²SCAN single point with band energies (6 atoms, 972 k-points, bands at 231 k-points, spin-polarised): 99 s on 4 vCPUs (Intel Xeon 6975P-C).", "r²SCAN single point with density of states (6 atoms, 243 k-points, 1,944-point k-mesh for the density of states, spin-polarised): 47 s on 4 vCPUs (Intel Xeon 6975P-C).", "r²SCAN+SOC single point with density of states (6 atoms, 243 k-points, 1,944-point k-mesh for the density of states): 61 s on 16 vCPUs (AMD EPYC).", "Together these used 1.9 vCPU-hours."]}}